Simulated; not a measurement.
{"formula": "C32H22Cl2N2O4Pd", "space_group": "P-1", "property": "relaxed structure and formation energy", "method": {"name": "r²SCAN+rVV10", "program": "dft", "known_error": "On molecular and organic crystals with hydrogen in our tests, none with a Hubbard U, it put 14 formation energies 0.1 eV per atom below their measured enthalpies, and made volumes 5% too small, on average. Its competing phases and elements may have used any of our builds. Put on one zero, their energies agreed within 0.13 meV per atom in nine of ten, but about one magnetic run in fifty ended in another state."}, "notes": ["The hull is built from a list of measured and predicted phases of these elements, in the same method. Most of those were relaxed by a learned potential and then loosely by DFT, which in a few left the potential's cell as it was.", "In our tests the cohesive energies of 22 transition metals missed by 0.4 eV per atom on average, and a compound carries its elements' errors in proportion.", "The formation energy leaves out zero-point energy, which matters with so much hydrogen.", "The cohesive energy is relative to free atoms, and not to free molecules.", "An organic compound can lie far above the hull and still keep, since its bonds change only over high barriers.", "The groups are judged by their atoms' distances, and leave out bonds to metals.", "A label such as H1 counts that element's sites, in the structure's order.", "The formation energy is relative to N₂ molecules, H₂ molecules, fcc Pd (ferromagnetic in r²SCAN+rVV10, unlike the real metal; the moments lower that metal by about 10 meV per Pd atom), graphite, O₂ molecules and Cl₂ molecules.", "Our list of phases has no other structure of this formula, so none was compared."], "caution": "Some of these results are doubtful; see the notes after them.", "values": {"formation_energy_eV_per_atom": -0.159, "energy_above_hull_meV_per_atom": 209, "cohesive_energy_eV_per_atom": 5.34, "band_gap_eV": 1.95, "gap_is_direct": false, "least_direct_gap_eV": 1.97, "density_g_per_cm3": 1.73, "volume_Å3_per_atom": 10.3, "magnetic_order": "none", "covalent_groups_of_non_metals_per_formula_unit": {"C16H11NO2": 2}, "dimensions_of_bonding": 0, "is_polar": false, "nearest_neighbours_Å": {"H–O": 1.01, "H–C": 1.08, "C–O": 1.23, "N–C": 1.33, "C–C": 1.37, "N–Pd": 2.03, "Pd–Cl": 2.32}, "neighbours": {"N": "2 C at 1.33 and 1.37 Å (120° apart) and 1 Pd at 2.03 Å", "H1": "1 O at 1.01 Å, facing 1 O at 1.58 Å (O–H···O 176°)", "H2, H3, H4, H5, H6, H7, H8, H9, H10 and H11": "1 C at 1.08 Å", "Pd": "2 N at 2.03 Å (180° apart) and 2 Cl at 2.32 Å [PdN₂Cl₂ square]", "C1": "2 O at 1.23 and 1.31 Å (125° apart) and 1 C at 1.49 Å", "C2, C4 and C9": "3 C at 1.37 to 1.49 Å", "C3 and C6": "1 N at 1.33 to 1.37 Å and 2 C at 1.41 to 1.47 Å", "C5, C7, C8, C10, C11, C12, C13, C14, C15 and C16": "1 H at 1.08 Å and 2 C at 1.37 to 1.41 Å (C–C–C 120 to 121°)", "O1": "1 C at 1.23 Å", "O2": "1 H at 1.01 Å and 1 C at 1.31 Å", "Cl": "1 Pd at 2.32 Å"}, "lowest_mixture_of_other_formulas": [{"formula": "C", "share_of_atoms": 0.484}, {"formula": "H2O", "space_group": "R-3", "share_of_atoms": 0.191, "formation_energy_eV_per_atom": -1.067, "structure_is_from": "the Materials Project"}, {"formula": "NH4Cl", "space_group": "P-43m", "share_of_atoms": 0.191, "formation_energy_eV_per_atom": -0.706, "structure_is_from": "the Materials Project"}, {"formula": "CH4", "space_group": "I-43m", "share_of_atoms": 0.119, "formation_energy_eV_per_atom": -0.258, "structure_is_from": "the Materials Project"}, {"formula": "Pd", "share_of_atoms": 0.016}], "energy_above_that_mixture_meV_per_atom": 209}, "structure": {"cell": {"a": 7.997, "b": 9.357, "c": 9.986, "alpha": 65.09, "beta": 74.94, "gamma": 77.2}, "sites": [["N", "2i", 0.0186, 0.8439, 0.9024], ["H", "2i", 0.1438, 0.5122, 0.4883], ["H", "2i", 0.2208, 0.8009, 0.5814], ["H", "2i", 0.2088, 0.2127, 0.8462], ["H", "2i", 0.2152, 0.11, 0.5159], ["H", "2i", 0.2337, 0.5338, 0.1284], ["H", "2i", 0.3559, 0.7862, 0.3698], ["H", "2i", 0.3668, 0.8254, 0.943], ["H", "2i", 0.3928, 0.0128, 0.1282], ["H", "2i", 0.4224, 0.4032, 0.7469], ["H", "2i", 0.4297, 0.5682, 0.8847], ["H", "2i", 0.4469, 0.2762, 0.4494], ["Pd", "1a", 0, 0, 0], ["C", "2i", 0.0016, 0.5997, 0.6285], ["C", "2i", 0.006, 0.6787, 0.7296], ["C", "2i", 0.1019, 0.2599, 0.0469], ["C", "2i", 0.1113, 0.3486, 0.1309], ["C", "2i", 0.127, 0.7813, 0.6852], ["C", "2i", 0.1342, 0.8603, 0.7757], ["C", "2i", 0.2174, 0.2804, 0.9088], ["C", "2i", 0.2309, 0.4613, 0.0685], ["C", "2i", 0.2754, 0.958, 0.7336], ["C", "2i", 0.3009, 0.0831, 0.5938], ["C", "2i", 0.3351, 0.3877, 0.8537], ["C", "2i", 0.3397, 0.4804, 0.9324], ["C", "2i", 0.3869, 0.9224, 0.834], ["C", "2i", 0.4321, 0.1762, 0.5567], ["C", "2i", 0.4579, 0.8587, 0.3432], ["C", "2i", 0.479, 0.9869, 0.2055], ["O", "2i", 0.1365, 0.4237, 0.3861], ["O", "2i", 0.1558, 0.5634, 0.5565], ["Cl", "2i", 0.1193, 0.8049, 0.2006]], "relaxed_in": "r²SCAN+rVV10", "before_relaxation": {"source": "a measured one from the Crystallography Open Database", "space_group": "P-1", "cell": {"a": 8.145, "b": 9.422, "c": 10.092, "alpha": 65.6, "beta": 75.14, "gamma": 78.02}, "sites": [["N", "2i", 0.0196, 0.8452, 0.9021], ["H", "2i", 0.1466, 0.5099, 0.5134], ["H", "2i", 0.2081, 0.7942, 0.5989], ["H", "2i", 0.2126, 0.2163, 0.8588], ["H", "2i", 0.2237, 0.1051, 0.5323], ["H", "2i", 0.2337, 0.522, 0.1224], ["H", "2i", 0.3719, 0.7974, 0.3701], ["H", "2i", 0.3739, 0.8351, 0.925], ["H", "2i", 0.403, 0.0119, 0.144], ["H", "2i", 0.4092, 0.3953, 0.7687], ["H", "2i", 0.4153, 0.5527, 0.8966], ["H", "2i", 0.4407, 0.2618, 0.4714], ["Pd", "1a", 0, 0, 0], ["C", "2i", 0.0029, 0.5993, 0.6298], ["C", "2i", 0.0087, 0.6771, 0.7316], ["C", "2i", 0.1002, 0.2593, 0.0487], ["C", "2i", 0.1089, 0.3477, 0.1312], ["C", "2i", 0.1282, 0.7782, 0.6894], ["C", "2i", 0.1347, 0.8592, 0.7782], ["C", "2i", 0.2156, 0.2776, 0.9126], ["C", "2i", 0.2284, 0.4593, 0.0705], ["C", "2i", 0.2739, 0.958, 0.7362], ["C", "2i", 0.297, 0.0826, 0.5999], ["C", "2i", 0.3311, 0.3839, 0.8594], ["C", "2i", 0.3364, 0.4771, 0.937], ["C", "2i", 0.3873, 0.9215, 0.8325], ["C", "2i", 0.4278, 0.1742, 0.5629], ["C", "2i", 0.4615, 0.8603, 0.3431], ["C", "2i", 0.4806, 0.9873, 0.2084], ["O", "2i", 0.1317, 0.4255, 0.3838], ["O", "2i", 0.1546, 0.5656, 0.5579], ["Cl", "2i", 0.1214, 0.8112, 0.1928]]}}, "measured": ["Measured at 150 K: a = 8.145 Å, b = 9.422 Å, c = 10.092 Å, α = 65.60°, β = 75.14° and γ = 78.02° (Inorganic Chemistry, 2002; COD 4318556). The relaxed volume is 4.2% smaller. In the measured cell, the relaxed fractional coordinates put every atom but H within 0.08 Å of its measured place, and every H within 0.26 Å. A measured place of H is often rough, above all where it was found with X-rays, which hardly see H and put it too near the atom that it is bonded to."], "notes_on_the_results": {"notes": ["DFT reaches this structure both by itself and after a learned potential has taken the relaxation's first steps. No distortion of lower symmetry was looked for, except any that an order of spins or orbitals brings, so the crystal may be unstable against one.", "The strongest bonds, judged by their lengths, form separate PdC₃₂O₄N₂H₂₂Cl₂ groups, and the shortest contact between those is H–O at 1.58 Å. Between atoms other than H it is O–O at 2.59 Å.", "No moments survive from a start with parallel spins.", "The band gap is indirect, from the zone-boundary point k = (0, 0.5, 0) to Γ. The least direct gap lies at Γ. Here k is in the reciprocal axes of the conventional cell.", "In our tests on crystals of molecules, so narrow a gap in r²SCAN+rVV10 was typically 25 to 40% narrower than HSE06's."]}, "run_times": {"relaxation_and_ground_state": ["The learned potential PET-MAD, first guess at the structure, which DFT may not use (63 atoms): 55 s on 4 vCPUs (AMD EPYC).", "r²SCAN+rVV10 single point, 2 runs (63 atoms, 18 k-points, spin-polarised): 18 to 30 s each on 16 vCPUs.", "r²SCAN+rVV10 relaxation, 4 runs (63 atoms): from 7 s (18 k-points, 2 steps) to 46 s (18 k-points, 13 steps) on 16 vCPUs (AMD EPYC), summing to 1.7 min.", "r²SCAN+rVV10 single point with band energies, 2 runs (63 atoms, 18 k-points): 18 s (bands at 14 k-points) and 68 s (bands at 76 k-points) on 16 vCPUs (Intel Xeon).", "Together these used 66 vCPU-minutes."]}}